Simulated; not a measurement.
{"layers_of": "chd", "formula": "C6H8", "series": "Only the coverage changes.", "abbreviations": {"chd": "1,3-cyclohexadiene, C6H8"}, "face": "Rh(211)", "about": "Part of a network of reactions for the thermal atomic layer deposition of Rh on itself. The slab was cut from the crystal at rev-vdW-DF2's lattice (a = 3.811 Å), and is 8.4 Å thick, with its lowest 50% of atoms held. It has (111) terraces three atoms wide, between (100) steps. In rev-vdW-DF2's tests of this slab with Cl, CO and an adatom, a finer k-mesh than the energies' moved an energy of adsorption by up to 0.02 eV (1.3%), a wider cell (where the site was the same) by 0.006 eV (0.4%), and more held layers by 0.03 eV (1.7%), where the percentages are of those energies' mean size. The clean slab has no moment in rev-vdW-DF2, but r²SCAN+rVV10 has a magnetic state that is 2 meV an atom lower, which isn't used.", "method": "Plane-wave PAW DFT in our DFT code. rev-vdW-DF2 made the structures and vibrations, from starts that learned potentials proposed, and r²SCAN+rVV10, optB88-vdW and RPBE are single points on those structures. optB88-vdW is close kin to rev-vdW-DF2, so their agreement shows little. RPBE has no dispersion, so it binds large fragments too weakly, to the slab and to each other. A star marks what is adsorbed. Energies are electronic, with no zero-point energy unless they say so. PET-MAD ran with D3 dispersion. The slab is Rh120, with its lowest 60 atoms held, in a cell of 1.78 nm² by 27.5 Å, with a dipole correction. Its k-mesh is 2×2 shifted for structures and 2×2 shifted for energies, which are extrapolated from a Gaussian smearing of 0.2 eV. Each energy had a search for lower electronic states. rev-vdW-DF2's also tested for a magnet, and the other methods have spin only where it found one. Each layer is the lowest that was found with every copy whole and touching the slab, and with no atom of the slab over about 1.8 Å from its site. It has to repeat with the cell, so an order that doesn't fit is missed. Copies may not come within bonding distance, of about 1.25 single bonds, except by metal, Si or B atoms, or as bare P. Nothing here tests a layer against breaking up, or against a compound of the film. The cell holds only a few copies, and some counts can't pack evenly in it. So where the binding jumps, and by how much, depends on the cell as well as on the ligand. ", "known_errors": ["Against 9 binding energies of H, O and small molecules on Ru, Rh and Ir, derived from measurements, the mean absolute error was 0.33 eV (29% of the mean size) in rev-vdW-DF2, 0.49 (43%) in r²SCAN+rVV10, 0.33 (29%) in optB88-vdW and 0.29 (25%) in RPBE. In rev-vdW-DF2, all of them were too strong. RPBE's error is mostly that of NH₃ and two alkanes, which it binds too weakly or not at all. In rev-vdW-DF2, 7 differences between them of over 0.2 eV (0.61 on average) were 25% off, and 100% had the right sign. So rev-vdW-DF2 missed our pass mark (0.2 eV and 25%, with differences under 50% off and 85% right in sign). Trends between faces are barely tested. No measured case had a halogen, a precursor or a large ligand, or was on Mo or a compound.", "Against the 7 densest layers seen in vacuum on Ru and Rh, the mean absolute error was 0.10 of a layer (17% of the mean size) in rev-vdW-DF2, 0.14 (23%) in r²SCAN+rVV10, 0.10 (17%) in optB88-vdW and 0.08 (14%) in RPBE. Ours end where one more molecule binds by under 30 kT, partly at assumed temperatures, and Cl's and Br's were 56% and 31% too dense in rev-vdW-DF2, though slow sticking may limit the measured ones. Against 2 measured falls of binding with coverage on Ru, the mean absolute error was 0.18 eV (41% of the mean size) in rev-vdW-DF2, 0.15 (34%) in r²SCAN+rVV10, 0.18 (40%) in optB88-vdW and 0.07 (16%) in RPBE. So rev-vdW-DF2 met our pass mark (20% in the layers, and 0.2 eV and 50% in the falls). No measured case was of a large ligand, or on Mo or a compound.", "For 42 random fragments and faces, a search twice as long from another seed differed by 0.010 eV a copy on average over 216 counts (4% of their mean change with coverage), and 0.24 at worst, where no atom of the slab had moved by over 0.8 Å. Where one had, it was 0.037 eV a copy on average over 69 counts (11% of their mean change with coverage), and 0.23 at worst.", "In 54 random cases with no spin in the narrower cells, VASP's r²SCAN+rVV10 gave the changes in a copy's mean energy with coverage within 0.011 eV of this program's on average (2.4% of their mean size), and 0.05 eV at worst."], "search": "At each count the learned potential PET-MAD began 64 to 96 relaxations, of ordered and random arrangements and of changes to the lowest. Another learned potential also ranked the lowest, with short anneals. DFT relaxed up to 4 of each count, and a lower one may exist.", "reaction": "chd(g) → chd*", "how_to_read": "A further copy's energy is the mean for those added since the row before. Structures have z from the clean slab's highest atom, and leave out H. Distances between copies leave out H.", "clean_face_in_rev-vdW-DF2": {"sides_Å": [[13.48, 0.0], [-2.7, 13.2]], "repeats_of_its_smallest_cell": 10, "work_function_eV": 5.14, "highest_atoms_Å": "Rh 2.42 10.12 -2.24; Rh 8.89 11.44 -2.24; Rh 2.96 7.48 -2.24; Rh 9.43 8.80 -2.24; Rh 3.50 4.84 -2.24; Rh 9.97 6.16 -2.24; Rh 4.04 2.20 -2.24; Rh 10.51 3.52 -2.24; Rh 1.88 12.76 -2.24; Rh 11.05 0.88 -2.24; Rh -2.16 10.57 -1.38; Rh 4.31 11.89 -1.38; Rh -1.62 7.93 -1.38; Rh 4.85 9.25 -1.38; Rh -1.08 5.28 -1.37; Rh 5.39 6.61 -1.38; Rh -0.54 2.64 -1.38; Rh 5.93 3.96 -1.38; Rh 0.00 0.00 -1.38; Rh 6.47 1.32 -1.38; Rh 0.26 9.68 -0.72; Rh 6.73 11.00 -0.72; Rh 0.80 7.04 -0.72; Rh 7.26 8.36 -0.72; Rh 1.33 4.40 -0.72; Rh 7.80 5.72 -0.72; Rh 1.87 1.76 -0.72; Rh 8.34 3.08 -0.72; Rh -0.28 12.32 -0.72; Rh 8.88 0.44 -0.72; Rh 2.10 11.43 0.00; Rh 8.56 12.75 0.00; Rh 2.64 8.79 0.00; Rh 9.10 10.11 0.00; Rh 3.18 6.15 0.00; Rh 9.64 7.47 0.00; Rh 3.71 3.51 0.00; Rh 10.18 4.83 0.00; Rh 4.25 0.87 0.00; Rh 10.72 2.19 0.00"}, "layers": [{"copies": 1, "per_nm²": 0.6, "each_further_copy_eV": {"rev-vdW-DF2": -2.92, "r²SCAN+rVV10": -3.31, "optB88-vdW": -2.86, "RPBE": -1.51, "range": "1.80 eV, 68% of their mean size (0.45 eV without RPBE)", "signs": "agree"}, "in_rev-vdW-DF2": {"copies_by_their_bonds": {"C to 1 Rh (×4)": 1}, "bonds_to_the_slab_Å": {"C–Rh": "2.16 to 2.18"}, "mean_bader_charge_e": -0.03, "work_function_eV": 4.63, "largest_move_of_a_slab_atom_Å": 0.08, "structure_Å": "C 3.22 9.53 2.03; C 3.13 10.98 1.95; C 1.89 11.63 2.20; C 0.75 10.85 2.82; C 0.69 9.38 2.38; C 2.04 8.74 2.16"}}, {"copies": 2, "per_nm²": 1.1, "each_further_copy_eV": {"rev-vdW-DF2": -2.88, "r²SCAN+rVV10": -3.25, "optB88-vdW": -2.86, "RPBE": -1.36, "range": "1.89 eV, 73% of their mean size (0.39 eV without RPBE)", "signs": "agree"}, "mean_of_all_copies_eV": {"rev-vdW-DF2": -2.9, "r²SCAN+rVV10": -3.28, "optB88-vdW": -2.86, "RPBE": -1.44}, "in_rev-vdW-DF2": {"copies_by_their_bonds": {"C to 1 Rh (×4)": 2}, "bonds_to_the_slab_Å": {"C–Rh": "2.14 to 2.19"}, "to_the_nearest_other_copy_Å": "4.07", "mean_bader_charge_e": -0.08, "work_function_eV": 4.32, "largest_move_of_a_slab_atom_Å": 0.09, "structure_Å": "C 9.36 6.78 2.12; C 9.48 5.32 2.08; C 10.76 4.71 2.14; C 11.97 5.52 2.53; C 11.92 7.01 2.16; C 10.52 7.60 2.08; C 2.37 8.10 2.13; C 2.50 6.65 2.09; C 3.79 6.05 2.14; C 4.99 6.87 2.52; C 4.92 8.37 2.16; C 3.52 8.93 2.08"}}, {"copies": 3, "per_nm²": 1.7, "each_further_copy_eV": {"rev-vdW-DF2": -2.77, "r²SCAN+rVV10": -3.17, "optB88-vdW": -2.72, "RPBE": -1.17, "range": "2.00 eV, 81% of their mean size (0.45 eV without RPBE)", "signs": "agree"}, "mean_of_all_copies_eV": {"rev-vdW-DF2": -2.86, "r²SCAN+rVV10": -3.24, "optB88-vdW": -2.81, "RPBE": -1.35}, "in_rev-vdW-DF2": {"copies_by_their_bonds": {"C to 1 Rh (×4)": 3}, "bonds_to_the_slab_Å": {"C–Rh": "2.14 to 2.20"}, "to_the_nearest_other_copy_Å": "3.49 to 3.99", "mean_bader_charge_e": -0.12, "work_function_eV": 4.05, "largest_move_of_a_slab_atom_Å": 0.11, "structure_Å": "C 8.11 12.15 2.08; C 8.60 10.78 2.13; C 9.99 10.50 2.07; C 11.03 11.60 2.13; C 10.48 13.00 2.50; C 9.04 13.23 2.10; C 1.14 13.35 2.09; C 1.56 11.95 2.12; C 2.93 11.61 2.08; C 4.02 12.65 2.19; C 3.54 14.08 2.50; C 2.11 14.39 2.13; C 10.96 5.52 1.95; C 10.47 6.88 2.04; C 9.07 7.14 2.17; C 8.08 6.01 2.37; C 8.73 4.68 2.80; C 10.08 4.42 2.17"}}, {"copies": 4, "per_nm²": 2.2, "each_further_copy_eV": {"rev-vdW-DF2": -2.75, "r²SCAN+rVV10": -3.13, "optB88-vdW": -2.72, "RPBE": -1.07, "range": "2.06 eV, 85% of their mean size (0.41 eV without RPBE)", "signs": "agree"}, "mean_of_all_copies_eV": {"rev-vdW-DF2": -2.83, "r²SCAN+rVV10": -3.21, "optB88-vdW": -2.79, "RPBE": -1.28}, "in_rev-vdW-DF2": {"copies_by_their_bonds": {"C to 1 Rh (×4)": 4}, "bonds_to_the_slab_Å": {"C–Rh": "2.14 to 2.20"}, "to_the_nearest_other_copy_Å": "3.50 to 3.51", "mean_bader_charge_e": -0.15, "work_function_eV": 3.87, "largest_move_of_a_slab_atom_Å": 0.12, "structure_Å": "C 4.29 4.37 2.03; C 4.21 5.81 1.93; C 2.97 6.47 2.18; C 1.84 5.71 2.83; C 1.76 4.24 2.41; C 3.11 3.59 2.18; C 8.35 11.96 2.14; C 8.42 10.51 2.08; C 9.68 9.85 2.11; C 10.92 10.62 2.52; C 10.91 12.11 2.14; C 9.54 12.74 2.07; C 11.34 3.09 2.01; C 11.29 4.54 1.90; C 10.08 5.24 2.16; C 8.95 4.52 2.86; C 8.81 3.04 2.46; C 10.14 2.35 2.20; C 1.35 13.25 2.13; C 1.39 11.79 2.07; C 2.65 11.11 2.11; C 3.89 11.85 2.53; C 3.91 13.34 2.15; C 2.55 14.01 2.07"}}, {"copies": 5, "per_nm²": 2.8, "each_further_copy_eV": {"rev-vdW-DF2": 0.21, "r²SCAN+rVV10": -0.24, "optB88-vdW": 0.35, "RPBE": 3.07, "range": "3.31 eV, 342% of their mean size (0.59 eV without RPBE)", "signs": "differ"}, "mean_of_all_copies_eV": {"rev-vdW-DF2": -2.22, "r²SCAN+rVV10": -2.62, "optB88-vdW": -2.16, "RPBE": -0.41}, "in_rev-vdW-DF2": {"copies_by_their_bonds": {"C to 1 Rh (×4)": 4, "C to 1 Rh (×3); C to 2 Rh; H to 1 Rh": 1}, "bonds_to_the_slab_Å": {"C–Rh": "2.11 to 2.46", "H–Rh": "1.94"}, "to_the_nearest_other_copy_Å": "3.12 to 3.43", "mean_bader_charge_e": -0.2, "work_function_eV": 3.67, "largest_move_of_a_slab_atom_Å": 0.27, "structure_Å": "C 2.12 13.51 2.11; C 2.83 12.24 1.98; C 2.13 11.01 2.19; C 0.77 11.07 2.84; C -0.09 12.23 2.33; C 0.70 13.51 2.11; C 10.42 1.70 2.10; C 10.98 0.36 2.17; C 12.37 0.13 2.02; C 13.36 1.27 2.06; C 12.77 2.67 2.26; C 11.29 2.81 2.00; C 5.84 8.67 1.13; C 5.55 10.10 1.17; C 6.47 11.03 1.70; C 7.66 10.52 2.50; C 7.57 9.05 2.86; C 7.02 8.18 1.75; C 12.37 8.41 0.85; C 11.02 8.49 1.44; C 10.51 7.37 2.17; C 11.49 6.40 2.77; C 12.64 6.07 1.82; C 13.28 7.31 1.23; C 4.74 4.32 1.86; C 4.62 5.76 1.71; C 3.49 6.45 2.23; C 2.59 5.70 3.18; C 2.36 4.25 2.77; C 3.63 3.57 2.30"}}, {"copies": 6, "per_nm²": 3.4, "each_further_copy_eV": {"rev-vdW-DF2": -0.28, "r²SCAN+rVV10": -0.58, "optB88-vdW": -0.27, "RPBE": 1.8, "range": "2.38 eV, 325% of their mean size (0.31 eV without RPBE)", "signs": "differ, but only by RPBE's"}, "mean_of_all_copies_eV": {"rev-vdW-DF2": -1.9, "r²SCAN+rVV10": -2.28, "optB88-vdW": -1.85, "RPBE": -0.04}, "in_rev-vdW-DF2": {"copies_by_their_bonds": {"C to 1 Rh (×4)": 3, "C to 1 Rh (×3); C to 2 Rh; H to 1 Rh": 1, "C to 1 Rh (×4); H to 1 Rh": 1, "C to 1 Rh (×2)": 1}, "bonds_to_the_slab_Å": {"C–Rh": "2.09 to 2.39", "H–Rh": "1.88 to 1.99"}, "to_the_nearest_other_copy_Å": "3.21 to 3.39", "mean_bader_charge_e": -0.22, "work_function_eV": 3.63, "largest_move_of_a_slab_atom_Å": 0.37, "structure_Å": "C 12.35 8.48 0.78; C 10.99 8.68 1.33; C 10.41 7.70 2.18; C 11.32 6.66 2.80; C 12.37 6.18 1.80; C 13.16 7.33 1.21; C 5.33 10.48 1.11; C 5.14 9.06 0.82; C 6.31 8.22 1.18; C 6.91 8.66 2.51; C 7.44 10.08 2.47; C 6.51 10.99 1.69; C 1.83 13.56 2.19; C 2.64 12.36 2.06; C 2.04 11.07 2.22; C 0.67 11.03 2.84; C -0.26 12.10 2.28; C 0.42 13.44 2.07; C 12.77 0.35 1.62; C 12.73 1.80 1.47; C 11.80 2.56 2.21; C 11.11 1.91 3.38; C 10.70 0.45 3.11; C 11.73 -0.32 2.31; C 4.30 4.41 2.01; C 4.13 5.84 1.98; C 2.87 6.40 2.32; C 1.94 5.53 3.13; C 1.83 4.11 2.57; C 3.20 3.54 2.23; C 8.98 4.20 1.79; C 8.09 5.07 2.58; C 7.21 4.53 3.44; C 7.04 3.04 3.55; C 7.23 2.38 2.17; C 8.51 2.85 1.51"}}], "denser_layers": "With 7 copies PET-MAD's relaxations left no such layer: two copies came within bonding distance (17 starts); a copy rose out of contact with the slab (15 starts). DFT didn't try that count. So the last row is where the search ended, and a real layer may saturate before or after it.", "unevenness": "In rev-vdW-DF2 these counts lie above patches of a thinner and a denser layer: 5 (0.24 eV a cell). Either the copies gather into islands, or the cell or the search missed a lower arrangement.", "whether_the_methods_agree_on_further_copies": {"margin_eV": 0.05, "on_each_member's_sign": {"agree": 4, "disagree": 2}, "on_each_pair's_order": {"agree": 13, "disagree": 0, "too_close_to_tell": 2}}, "run_times": ["a search for a fragment's layers with the learned potential PET-MAD (232 atoms): 6,221 s on 16 vCPUs (AMD EPYC).", "anneals by molecular dynamics, and relaxations with a learned potential, and not DFT, 6 runs (134 to 204 atoms): 54 to 118 s each on one shared H100.", "relaxations with a learned potential, and not DFT, 6 runs (134 to 204 atoms): 1 to 3 s each on one shared H100.", "rev-vdW-DF2 relaxation of a slab in our DFT code, 25 runs (120 to 204 atoms): 124 to 1,427 s each on 16 vCPUs (AMD EPYC, Intel Xeon).", "rev-vdW-DF2 single point on a slab in our DFT code, with a search for lower electronic states, 8 runs (120 to 204 atoms): 92 to 814 s each on 16 vCPUs (AMD EPYC).", "r²SCAN+rVV10 single point on a slab in our DFT code, with a search for lower electronic states, 7 runs (120 to 204 atoms): 231 to 446 s each on 16 vCPUs (AMD EPYC).", "optB88-vdW single point on a slab in our DFT code, with a search for lower electronic states, 7 runs (120 to 204 atoms): 95 to 182 s each on 16 vCPUs (AMD EPYC).", "RPBE single point on a slab in our DFT code, with a search for lower electronic states, 7 runs (120 to 204 atoms): 71 to 169 s each on 16 vCPUs (AMD EPYC)."]}